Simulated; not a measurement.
{"material": "Al₀.₃₁₂₅Ga₀.₆₈₇₅As/Zn₀.₅Cd₀.₅S₀.₅₆₂₅Se₀.₄₃₇₅ on GaAs(110)", "family": "junctions between semiconductors of different families", "design": {"substrate": "GaAs", "face": "110", "first": "Al0.3125Ga0.6875As", "second": "Zn0.5Cd0.5S0.5625Se0.4375"}, "junction": "Al₀.₃₁₂₅Ga₀.₆₈₇₅As/Zn₀.₅Cd₀.₅S₀.₅₆₂₅Se₀.₄₃₇₅ on GaAs(110)", "substrate": "GaAs", "face": "110", "method": "VASP. Each layer is strained to the substrate's lattice and relaxed in r²SCAN+rVV10. Its band edges are HSE06's, plus the shift that spin–orbit coupling gives the valence edge in r²SCAN. A superlattice of the two, relaxed in r²SCAN, lines them up. An alloy's conduction edge is the centre of its lowest unfolded valley. Its valence edge comes from the centre of its cell's three top levels, split again by the standard three-band formula, with its parents' calculated splitting under this strain and the cell's own strength of spin–orbit coupling.", "check_against_measurements": {"summary": "Against 14 measured junctions between families, the barrier for holes missed by 0.38 eV on average and by up to 0.75. Ten have germanium or its tin alloy as one side, six of them from one laboratory, and all ten steps came out too large in size. Only two join a III–V to a II–VI, and both came out about 0.2 eV too small. The other two, with silicon and copper chloride, came out 0.6 eV too small, and silicon-rich layers were left out of these rules after that was seen. Ten were measured on (001), where the offset depends on the interface's make-up, and all were calculated on (110). Barriers for electrons missed by 0.34 on average, their changes were no better than predicting none, and the gaps weren't scored.", "properties": {"barrier for holes": {"bar": "missed, with values 0.38 eV off on average against a bar of 0.34, though its error in a change is 0.17 where predicting no change has 0.49", "least_change_taken_as_resolved": "0.65 eV"}}, "failed": {"barrier for electrons": "an error in a change of 0.34 eV, against a bar of 0.17 and 0.33 for predicting no change"}}, "limits": "The atoms are at rest and the interfaces abrupt. Each layer is taken as coherent and uniform, whether or not it could be grown so. This method's gaps are mostly too small, by up to about 0.3 eV in cubic III–V compounds, 0.5 in cubic II–VI ones and 0.9 in ZnO, so it can close a narrow gap that is really open. Real interfaces between families mix and dope each other, which is left out. Against the centre of the top levels in cells of 256 atoms, in r²SCAN without spin–orbit coupling, an alloy's valence edge was mostly within 0.04 eV, but up to 0.12 too low in alloys of very unlike anions, whose highest, partly localised level lay up to 0.18 above it. The small cell also mixes the valleys, so the conduction edge can lie 0.3 eV above the cell's lowest level, and is then uncertain by about 0.1.", "definition": "A barrier is the step in energy that a carrier meets in passing from the first layer into the second, as the mean of the superlattice's two interfaces. For electrons it is the second layer's conduction edge less the first's, and for holes the first layer's valence edge less the second's.", "barriers_eV": {"HSE06": {"electrons": -0.588, "holes": 0.979}, "HSE06 with spin–orbit coupling": {"electrons": -0.588, "holes": 1.023}}, "alignment_as_calculated": "of type II, with electrons in the second layer and holes in the first, whose edges lie 1.13 eV apart, though its smaller barrier is near enough to zero for the method's error to change the type", "first_layer": {"material": "Al0.3125Ga0.6875As", "cell": "one special quasirandom structure of 32 atoms", "unstrained_a_by_Vegards_law_A": 5.656, "mean_strain_in_plane_percent": -0.09, "strain_along_growth_axis_percent": 0.02, "mean_tensile_stress_in_plane_GPa": -0.2, "mean_bond_lengths_A": {"Al–As": 2.447, "Ga–As": 2.448}, "band_gap_eV": {"HSE06": 1.822, "HSE06 with spin–orbit coupling": 1.719}, "HSE06_valleys_above_conduction_edge_eV": {"Γ": [0.0], "X": [0.22, 0.22, 0.21], "L": [0.25, 0.23, 0.22, 0.22], "Δ": [0.25, 0.25, 0.24]}, "splitting_of_top_two_valence_bands_from_its_parents_under_this_strain_eV": 0.007, "small_cells_own_highest_level_above_the_valence_edge_eV": -0.002, "structure_before_relaxing": {"cell_A": [[7.992, 0.0, 0.0], [0.0, 11.302, 0.0], [0.0, 0.0, 8.003]], "symbols": ["Al", "As", "Ga", "As", "Al", "As", "Al", "As", "Ga", "As", "Al", "As", "Ga", "As", "Ga", "As", "Al", "As", "Ga", "As", "Ga", "As", "Ga", "As", "Ga", "As", "Ga", "As", "Ga", "As", "Ga", "As"], "positions_A": [[0.0, 0.0, 1.0], [0.0, 1.413, 3.001], [1.998, 2.826, 3.001], [1.998, 4.238, 1.0], [0.0, 0.0, 5.002], [0.0, 1.413, 7.003], [1.998, 2.826, 7.003], [1.998, 4.238, 5.002], [0.0, 5.651, 1.0], [0.0, 7.064, 3.001], [1.998, 8.476, 3.001], [1.998, 9.889, 1.0], [0.0, 5.651, 5.002], [0.0, 7.064, 7.003], [1.998, 8.476, 7.003], [1.998, 9.889, 5.002], [3.996, 0.0, 1.0], [3.996, 1.413, 3.001], [5.994, 2.826, 3.001], [5.994, 4.238, 1.0], [3.996, 0.0, 5.002], [3.996, 1.413, 7.003], [5.994, 2.826, 7.003], [5.994, 4.238, 5.002], [3.996, 5.651, 1.0], [3.996, 7.064, 3.001], [5.994, 8.476, 3.001], [5.994, 9.889, 1.0], [3.996, 5.651, 5.002], [3.996, 7.064, 7.003], [5.994, 8.476, 7.003], [5.994, 9.889, 5.002]]}, "structure_after_relaxing": {"cell_A": [[7.992, 0.0, 0.0], [0.0, 11.302, 0.0], [0.0, 0.0, 8.001]], "symbols": ["Al", "As", "Ga", "As", "Al", "As", "Al", "As", "Ga", "As", "Al", "As", "Ga", "As", "Ga", "As", "Al", "As", "Ga", "As", "Ga", "As", "Ga", "As", "Ga", "As", "Ga", "As", "Ga", "As", "Ga", "As"], "positions_A": [[-0.001, 0.0, 0.998], [0.0, 1.411, 3.0], [1.998, 2.831, 3.002], [1.999, 4.239, 0.999], [-0.0, 0.004, 5.003], [0.0, 1.414, 7.001], [1.997, 2.828, 6.999], [1.998, 4.241, 5.002], [-0.001, 5.651, 1.002], [0.001, 7.064, 3.002], [2.0, 8.475, 2.999], [1.998, 9.89, 1.001], [-0.001, 5.651, 4.998], [-0.001, 7.061, 7.0], [1.999, 8.474, 7.0], [1.996, 9.889, 4.999], [3.997, -0.004, 0.997], [3.996, 1.412, 2.998], [5.994, 2.829, 3.002], [5.993, 4.238, 1.0], [3.998, -0.0, 5.001], [3.995, 1.414, 7.002], [5.993, 2.828, 6.999], [5.994, 4.24, 5.002], [3.997, 5.651, 1.002], [3.995, 7.063, 3.0], [5.992, 8.471, 3.0], [5.995, 9.888, 1.002], [3.997, 5.651, 4.998], [3.996, 7.06, 7.0], [5.992, 8.474, 7.001], [5.996, 9.888, 4.999]]}}, "second_layer": {"material": "Zn0.5Cd0.5S0.5625Se0.4375", "cell": "one special quasirandom structure of 32 atoms", "unstrained_a_by_Vegards_law_A": 5.733, "mean_strain_in_plane_percent": -1.43, "strain_along_growth_axis_percent": 1.2, "mean_tensile_stress_in_plane_GPa": -1.3, "mean_bond_lengths_A": {"Cd–S": 2.526, "Cd–Se": 2.613, "Zn–S": 2.338, "Zn–Se": 2.442}, "band_gap_eV": {"HSE06": 2.213, "HSE06 with spin–orbit coupling": 2.154}, "HSE06_valleys_above_conduction_edge_eV": {"Γ": [0.0], "L": [1.67, 1.66, 1.51, 1.48], "X": [1.85, 1.85, 1.68], "Δ": [1.97, 1.97, 1.81]}, "splitting_of_top_two_valence_bands_from_its_parents_under_this_strain_eV": 0.072, "small_cells_own_highest_level_above_the_valence_edge_eV": 0.011, "structure_before_relaxing": {"cell_A": [[7.992, 0.0, 0.0], [0.0, 11.302, 0.0], [0.0, 0.0, 8.178]], "symbols": ["Zn", "S", "Zn", "Se", "Cd", "S", "Zn", "S", "Cd", "S", "Cd", "S", "Cd", "S", "Zn", "S", "Zn", "Se", "Cd", "Se", "Zn", "S", "Zn", "Se", "Zn", "Se", "Cd", "Se", "Cd", "Se", "Cd", "S"], "positions_A": [[0.0, 0.0, 1.022], [0.0, 1.413, 3.067], [1.998, 2.826, 3.067], [1.998, 4.238, 1.022], [0.0, 0.0, 5.111], [0.0, 1.413, 7.156], [1.998, 2.826, 7.156], [1.998, 4.238, 5.111], [0.0, 5.651, 1.022], [0.0, 7.064, 3.067], [1.998, 8.476, 3.067], [1.998, 9.889, 1.022], [0.0, 5.651, 5.111], [0.0, 7.064, 7.156], [1.998, 8.476, 7.156], [1.998, 9.889, 5.111], [3.996, 0.0, 1.022], [3.996, 1.413, 3.067], [5.994, 2.826, 3.067], [5.994, 4.238, 1.022], [3.996, 0.0, 5.111], [3.996, 1.413, 7.156], [5.994, 2.826, 7.156], [5.994, 4.238, 5.111], [3.996, 5.651, 1.022], [3.996, 7.064, 3.067], [5.994, 8.476, 3.067], [5.994, 9.889, 1.022], [3.996, 5.651, 5.111], [3.996, 7.064, 7.156], [5.994, 8.476, 7.156], [5.994, 9.889, 5.111]]}, "structure_after_relaxing": {"cell_A": [[7.992, 0.0, 0.0], [0.0, 11.302, 0.0], [0.0, 0.0, 8.205]], "symbols": ["Zn", "S", "Zn", "Se", "Cd", "S", "Zn", "S", "Cd", "S", "Cd", "S", "Cd", "S", "Zn", "S", "Zn", "Se", "Cd", "Se", "Zn", "S", "Zn", "Se", "Zn", "Se", "Cd", "Se", "Cd", "Se", "Cd", "S"], "positions_A": [[0.118, 0.132, 0.974], [0.134, 1.34, 2.962], [1.97, 2.739, 3.109], [2.064, 4.051, 1.021], [0.037, 0.096, 5.171], [0.017, 1.485, 7.291], [2.019, 2.712, 7.149], [1.955, 3.912, 5.136], [0.062, 5.741, 0.999], [0.033, 7.115, 3.111], [2.003, 8.696, 3.042], [1.985, 10.031, 0.877], [0.119, 5.659, 5.169], [0.142, 7.217, 7.156], [1.965, 8.637, 7.205], [2.097, 9.922, 5.27], [3.905, 0.065, 0.92], [3.859, 1.219, 3.102], [6.003, 2.704, 3.002], [5.925, 4.214, 0.876], [3.964, 0.007, 5.26], [3.976, 1.382, 7.174], [5.969, 2.653, 7.212], [6.043, 4.057, 5.237], [3.936, 5.58, 0.989], [3.959, 6.951, 2.985], [5.987, 8.587, 3.103], [6.023, 10.149, 1.009], [3.895, 5.52, 5.172], [3.841, 7.074, 7.278], [5.998, 8.534, 7.161], [5.897, 10.045, 5.151]]}}, "superlattice_before_relaxing": {"cell_A": [[7.992, 0.0, 0.0], [0.0, 11.302, 0.0], [0.0, 0.0, 32.41]], "symbols": ["Al", "As", "Ga", "As", "Al", "As", "Al", "As", "Ga", "As", "Al", "As", "Ga", "As", "Ga", "As", "Al", "As", "Ga", "As", "Ga", "As", "Ga", "As", "Ga", "As", "Ga", "As", "Ga", "As", "Ga", "As", "Al", "As", "Ga", "As", "Al", "As", "Al", "As", "Ga", "As", "Al", "As", "Ga", "As", "Ga", "As", "Al", "As", "Ga", "As", "Ga", "As", "Ga", "As", "Ga", "As", "Ga", "As", "Ga", "As", "Ga", "As", "Zn", "S", "Zn", "Se", "Cd", "S", "Zn", "S", "Cd", "S", "Cd", "S", "Cd", "S", "Zn", "S", "Zn", "Se", "Cd", "Se", "Zn", "S", "Zn", "Se", "Zn", "Se", "Cd", "Se", "Cd", "Se", "Cd", "S", "Zn", "S", "Zn", "Se", "Cd", "S", "Zn", "S", "Cd", "S", "Cd", "S", "Cd", "S", "Zn", "S", "Zn", "Se", "Cd", "Se", "Zn", "S", "Zn", "Se", "Zn", "Se", "Cd", "Se", "Cd", "Se", "Cd", "S"], "positions_A": [[7.991, 0.0, 0.998], [0.0, 1.411, 3.0], [1.998, 2.831, 3.002], [1.999, 4.239, 0.999], [7.991, 0.004, 5.003], [0.0, 1.414, 7.001], [1.997, 2.828, 6.999], [1.998, 4.241, 5.002], [7.99, 5.651, 1.002], [0.001, 7.064, 3.002], [2.0, 8.475, 2.999], [1.998, 9.89, 1.001], [7.99, 5.651, 4.998], [7.991, 7.061, 7.0], [1.999, 8.474, 7.0], [1.996, 9.889, 4.999], [3.997, 11.298, 0.997], [3.996, 1.412, 2.998], [5.994, 2.829, 3.002], [5.993, 4.238, 1.0], [3.998, 11.302, 5.001], [3.995, 1.414, 7.002], [5.993, 2.828, 6.999], [5.994, 4.24, 5.002], [3.997, 5.651, 1.002], [3.995, 7.063, 3.0], [5.992, 8.471, 3.0], [5.995, 9.888, 1.002], [3.997, 5.651, 4.998], [3.996, 7.06, 7.0], [5.992, 8.474, 7.001], [5.996, 9.888, 4.999], [7.991, 0.0, 8.999], [0.0, 1.411, 11.001], [1.998, 2.831, 11.002], [1.999, 4.239, 8.999], [7.991, 0.004, 13.004], [0.0, 1.414, 15.002], [1.997, 2.828, 14.999], [1.998, 4.241, 13.002], [7.99, 5.651, 9.003], [0.001, 7.064, 11.002], [2.0, 8.475, 11.0], [1.998, 9.89, 9.002], [7.99, 5.651, 12.999], [7.991, 7.061, 15.0], [1.999, 8.474, 15.0], [1.996, 9.889, 12.999], [3.997, 11.298, 8.998], [3.996, 1.412, 10.999], [5.994, 2.829, 11.003], [5.993, 4.238, 9.0], [3.998, 11.302, 13.002], [3.995, 1.414, 15.003], [5.993, 2.828, 15.0], [5.994, 4.24, 13.002], [3.997, 5.651, 9.003], [3.995, 7.063, 11.001], [5.992, 8.471, 11.001], [5.995, 9.888, 9.002], [3.997, 5.651, 12.999], [3.996, 7.06, 15.001], [5.992, 8.474, 15.001], [5.996, 9.888, 13.0], [0.118, 0.132, 16.975], [0.134, 1.34, 18.963], [1.97, 2.739, 19.11], [2.064, 4.051, 17.022], [0.037, 0.096, 21.172], [0.017, 1.485, 23.292], [2.019, 2.712, 23.15], [1.955, 3.912, 21.137], [0.062, 5.741, 17.0], [0.033, 7.115, 19.112], [2.003, 8.696, 19.043], [1.985, 10.031, 16.878], [0.119, 5.659, 21.17], [0.142, 7.217, 23.157], [1.965, 8.637, 23.206], [2.097, 9.922, 21.271], [3.905, 0.065, 16.921], [3.859, 1.219, 19.103], [6.003, 2.704, 19.003], [5.925, 4.214, 16.877], [3.964, 0.007, 21.262], [3.976, 1.382, 23.175], [5.969, 2.653, 23.213], [6.043, 4.057, 21.238], [3.936, 5.58, 16.99], [3.959, 6.951, 18.986], [5.987, 8.587, 19.104], [6.023, 10.149, 17.01], [3.895, 5.52, 21.173], [3.841, 7.074, 23.279], [5.998, 8.534, 23.162], [5.897, 10.045, 21.152], [0.118, 0.132, 25.18], [0.134, 1.34, 27.167], [1.97, 2.739, 27.315], [2.064, 4.051, 25.227], [0.037, 0.096, 29.376], [0.017, 1.485, 31.497], [2.019, 2.712, 31.355], [1.955, 3.912, 29.341], [0.062, 5.741, 25.205], [0.033, 7.115, 27.317], [2.003, 8.696, 27.248], [1.985, 10.031, 25.082], [0.119, 5.659, 29.375], [0.142, 7.217, 31.361], [1.965, 8.637, 31.411], [2.097, 9.922, 29.476], [3.905, 0.065, 25.126], [3.859, 1.219, 27.307], [6.003, 2.704, 27.208], [5.925, 4.214, 25.082], [3.964, 0.007, 29.466], [3.976, 1.382, 31.38], [5.969, 2.653, 31.417], [6.043, 4.057, 29.443], [3.936, 5.58, 25.194], [3.959, 6.951, 27.191], [5.987, 8.587, 27.308], [6.023, 10.149, 25.215], [3.895, 5.52, 29.378], [3.841, 7.074, 31.484], [5.998, 8.534, 31.366], [5.897, 10.045, 29.357]]}, "superlattice_after_relaxing": {"cell_A": [[7.992, 0.0, 0.0], [0.0, 11.302, 0.0], [0.0, 0.0, 32.41]], "symbols": ["Al", "As", "Ga", "As", "Al", "As", "Al", "As", "Ga", "As", "Al", "As", "Ga", "As", "Ga", "As", "Al", "As", "Ga", "As", "Ga", "As", "Ga", "As", "Ga", "As", "Ga", "As", "Ga", "As", "Ga", "As", "Al", "As", "Ga", "As", "Al", "As", "Al", "As", "Ga", "As", "Al", "As", "Ga", "As", "Ga", "As", "Al", "As", "Ga", "As", "Ga", "As", "Ga", "As", "Ga", "As", "Ga", "As", "Ga", "As", "Ga", "As", "Zn", "S", "Zn", "Se", "Cd", "S", "Zn", "S", "Cd", "S", "Cd", "S", "Cd", "S", "Zn", "S", "Zn", "Se", "Cd", "Se", "Zn", "S", "Zn", "Se", "Zn", "Se", "Cd", "Se", "Cd", "Se", "Cd", "S", "Zn", "S", "Zn", "Se", "Cd", "S", "Zn", "S", "Cd", "S", "Cd", "S", "Cd", "S", "Zn", "S", "Zn", "Se", "Cd", "Se", "Zn", "S", "Zn", "Se", "Zn", "Se", "Cd", "Se", "Cd", "Se", "Cd", "S"], "positions_A": [[8.014, 0.12, 1.03], [0.005, 1.549, 3.006], [1.996, 2.958, 3.01], [2.004, 4.252, 0.943], [7.991, 0.119, 4.986], [0.001, 1.535, 6.979], [1.997, 2.95, 6.983], [1.999, 4.38, 4.996], [8.017, 5.676, 1.018], [0.003, 7.181, 2.952], [1.996, 8.61, 2.964], [1.99, 10.001, 0.967], [7.989, 5.785, 4.97], [7.99, 7.194, 6.971], [1.999, 8.606, 6.985], [1.994, 10.003, 4.976], [3.972, 11.406, 0.972], [3.991, 1.548, 2.957], [5.997, 2.963, 3.007], [5.999, 4.292, 0.963], [3.998, 11.415, 4.952], [3.99, 1.53, 6.958], [5.99, 2.943, 6.981], [5.991, 4.372, 4.999], [3.984, 5.648, 1.081], [3.993, 7.187, 2.976], [5.994, 8.605, 2.997], [5.999, 10.086, 1.072], [3.997, 5.789, 4.987], [3.994, 7.192, 6.99], [5.99, 8.602, 7.001], [5.997, 10.001, 5.003], [7.989, 0.133, 8.981], [-0.004, 1.542, 10.98], [1.993, 2.963, 11.005], [1.995, 4.357, 8.989], [7.99, 0.134, 12.98], [0.012, 1.492, 14.993], [1.999, 2.879, 14.976], [1.997, 4.366, 13.024], [7.99, 5.771, 8.962], [-0.001, 7.179, 10.959], [1.996, 8.593, 10.971], [1.995, 10.022, 8.985], [7.993, 5.781, 12.966], [7.995, 7.224, 14.926], [2.005, 8.582, 14.906], [2.001, 10.032, 12.952], [3.993, 11.43, 8.965], [3.994, 1.552, 10.959], [5.993, 2.965, 10.981], [5.992, 4.361, 8.974], [3.993, 11.444, 12.954], [3.976, 1.47, 14.99], [5.983, 2.831, 14.886], [5.988, 4.371, 12.987], [3.993, 5.767, 8.977], [3.991, 7.18, 10.972], [5.99, 8.587, 10.972], [5.992, 10.023, 8.991], [3.988, 5.791, 12.983], [3.976, 7.155, 15.009], [5.971, 8.549, 14.883], [5.985, 10.028, 12.951], [0.088, 0.028, 16.907], [0.129, 1.183, 18.947], [1.97, 2.581, 19.122], [2.077, 4.062, 17.107], [0.04, -0.023, 21.187], [0.019, 1.357, 23.315], [2.021, 2.583, 23.171], [1.96, 3.768, 21.144], [0.037, 5.752, 17.026], [0.035, 7.011, 19.209], [2.006, 8.577, 19.065], [1.983, 9.905, 16.875], [0.12, 5.511, 21.229], [0.142, 7.08, 23.209], [1.968, 8.498, 23.225], [2.097, 9.8, 21.299], [3.911, -0.027, 16.888], [3.861, 1.062, 19.111], [6.0, 2.55, 18.994], [5.917, 4.174, 16.939], [3.964, -0.117, 21.279], [3.979, 1.254, 23.2], [5.97, 2.529, 23.231], [6.045, 3.907, 21.236], [3.965, 5.641, 16.888], [3.961, 6.841, 19.003], [5.987, 8.469, 19.084], [6.008, 9.952, 16.914], [3.901, 5.38, 21.172], [3.849, 6.939, 23.28], [6.004, 8.411, 23.153], [5.9, 9.924, 21.141], [0.12, -0.004, 25.199], [0.135, 1.202, 27.189], [1.972, 2.598, 27.324], [2.071, 3.926, 25.246], [0.039, -0.021, 29.411], [0.008, 1.414, 31.541], [2.019, 2.738, 31.451], [1.953, 3.775, 29.339], [0.064, 5.616, 25.268], [0.034, 6.99, 27.385], [2.005, 8.573, 27.273], [1.988, 9.896, 25.101], [0.116, 5.519, 29.431], [0.127, 7.009, 31.48], [1.945, 8.508, 31.482], [2.083, 9.783, 29.511], [3.907, -0.068, 25.147], [3.859, 1.077, 27.337], [6.002, 2.562, 27.224], [5.929, 4.084, 25.106], [3.96, -0.133, 29.498], [3.988, 1.325, 31.411], [5.971, 2.691, 31.565], [6.05, 3.908, 29.463], [3.943, 5.459, 25.206], [3.962, 6.829, 27.206], [5.988, 8.468, 27.333], [6.024, 10.012, 25.224], [3.905, 5.365, 29.373], [3.885, 6.99, 31.434], [6.048, 8.493, 31.477], [5.905, 9.922, 29.39]]}, "run_times": ["r²SCAN+rVV10 relaxation of a strained layer in VASP, 2 runs (32 atoms): 685 to 2,181 s each on 16 vCPUs (AMD EPYC, Intel Xeon).", "r²SCAN and HSE06 levels of a strained layer in VASP, 2 runs (32 atoms): 1,212 to 1,913 s each on 16 vCPUs (AMD EPYC).", "r²SCAN levels of a strained layer, without and with spin–orbit coupling, in VASP, 2 runs (32 atoms): 489 to 727 s each on 16 vCPUs (AMD EPYC, Intel Xeon).", "r²SCAN relaxation of the superlattice in VASP (128 atoms): 2,773 s on 60 vCPUs (AMD EPYC)."]}